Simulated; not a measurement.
{"series": "Guests in place of Si at the coincidence interface of Si-terminated NiSi2(111) with Ti-terminated TiN(111)", "what_changes": "the guest", "about": "These values are gathered from the members' own records, and the series may have further members that aren't given here. A pair of members is compared in the methods that have both. The methods disagree on it if two put it in opposite orders, each by more than any stated margin, and it's otherwise too close to tell if one is within that margin. Signs are counted likewise. A percentage is null where the mean size is within the margin. Agreement between methods doesn't show that they're right.", "quantities": [{"quantity": "segregation energy, in eV: the guest's lowest form at the interface less its lowest in the bulk, so negative where it's bound", "methods_and_checks": [{"for": ["B in place of Si", "C in place of Si", "Al in place of Si", "P in place of Si", "S in place of Si", "Cl in place of Si", "Ni in place of Si", "Cu in place of Si", "As in place of Si", "Sb in place of Si"], "about": "r²SCAN relaxations, from a learned potential's search, with the other methods as single points on those structures, scaled to their own lattices. They're at 0 K, with one guest in a small periodic cell. A guest is kept to its named sort of site, in the bulk too, though it may prefer another. In our tests on 6 cases at interfaces, twice the area moved the lowest segregation energy by 0.04 eV on average (8% of the mean size, and at most 0.11 eV), and the change in the work of separation by 0.07 eV on average (8% of the mean size, and at most 0.18 eV). Harder searches on other potentials found a form over 0.05 eV lower, in the bulk or at the interface, in none of 20 random cases, and on the faces in 4 of 20. None of those tests had a compound wire or SiO2. Too few measurements could be compared to pass or fail our segregation energies at interfaces. Against the only one, a loosely measured enthalpy at Al's interface with Al₂O₃, r²SCAN bound the guest too weakly, by 57% of the measured size."}, {"for": ["Mn in place of Si"], "about": "r²SCAN relaxations, from a learned potential's search, with the other methods as single points on those structures, scaled to their own lattices. They're at 0 K, with one guest in a small periodic cell. A guest is kept to its named sort of site, in the bulk too, though it may prefer another. In our tests on 6 cases at interfaces, twice the area moved the lowest segregation energy by 0.04 eV on average (8% of the mean size, and at most 0.11 eV), and the change in the work of separation by 0.07 eV on average (8% of the mean size, and at most 0.18 eV). Harder searches on other potentials found a form over 0.05 eV lower, in the bulk or at the interface, in none of 20 random cases, and on the faces in 4 of 20. None of those tests had a compound wire or SiO2. Too few measurements could be compared to pass or fail our segregation energies at interfaces. Against the only one, a loosely measured enthalpy at Al's interface with Al₂O₃, r²SCAN bound the guest too weakly, by 57% of the measured size."}], "members": [{"member": "B in place of Si", "r²SCAN": -0.86, "PBEsol": -0.8, "RPBE": -0.91}, {"member": "C in place of Si", "r²SCAN": -2.16, "PBEsol": -2.21, "RPBE": -1.98}, {"member": "Al in place of Si", "r²SCAN": 0.24, "PBEsol": 0.18, "RPBE": 0.12}, {"member": "P in place of Si", "r²SCAN": -0.92, "PBEsol": -0.78, "RPBE": -0.74}, {"member": "S in place of Si", "r²SCAN": -1.49, "PBEsol": -1.31, "RPBE": -1.26}, {"member": "Cl in place of Si", "r²SCAN": -1.53, "PBEsol": -1.39, "RPBE": -1.33}, {"member": "Mn in place of Si", "r²SCAN": 0.24, "PBEsol": -0.11, "RPBE": -0.11}, {"member": "Ni in place of Si", "r²SCAN": 0.35, "PBEsol": 0.25, "RPBE": 0.12}, {"member": "Cu in place of Si", "r²SCAN": 0.49, "PBEsol": 0.38, "RPBE": 0.27}, {"member": "As in place of Si", "r²SCAN": -0.75, "PBEsol": -0.64, "RPBE": -0.56}, {"member": "Sb in place of Si", "r²SCAN": -1.01, "PBEsol": -0.96, "RPBE": -0.8}], "agreement": {"margin": 0.05, "PBEsol against r²SCAN": {"on_each_member's_sign": {"agree": 10, "disagree": 1}, "on_each_pair's_order": {"agree": 52, "disagree": 0, "too_close_to_tell": 3}, "mean_difference": 0.000909, "mean_absolute_difference_as_percent_of_the_mean_size": 13.4, "mean_absolute_difference_in_changes_between_members_as_percent_of_their_mean_size": 16.8}, "RPBE against r²SCAN": {"on_each_member's_sign": {"agree": 10, "disagree": 1}, "on_each_pair's_order": {"agree": 50, "disagree": 2, "too_close_to_tell": 3}, "mean_difference": 0.02, "mean_absolute_difference_as_percent_of_the_mean_size": 21.5, "mean_absolute_difference_in_changes_between_members_as_percent_of_their_mean_size": 23.6}}}, {"quantity": "change in the ideal work of separation, in eV for each guest, when the interface is parted into two free faces, with the guest on the face of the wire", "methods_and_checks": [{"for": ["B in place of Si", "C in place of Si", "Al in place of Si", "S in place of Si", "Cl in place of Si", "Ni in place of Si", "Cu in place of Si", "As in place of Si", "Sb in place of Si"], "about": "r²SCAN relaxations, from a learned potential's search, with the other methods as single points on those structures, scaled to their own lattices. They're at 0 K, with one guest in a small periodic cell. A guest is kept to its named sort of site, in the bulk too, though it may prefer another. In our tests on 6 cases at interfaces, twice the area moved the lowest segregation energy by 0.04 eV on average (8% of the mean size, and at most 0.11 eV), and the change in the work of separation by 0.07 eV on average (8% of the mean size, and at most 0.18 eV). Harder searches on other potentials found a form over 0.05 eV lower, in the bulk or at the interface, in none of 20 random cases, and on the faces in 4 of 20. None of those tests had a compound wire or SiO2. This sort missed its lab check, of the sign of a guest's effect on adhesion. With the guest in the lowest form that counted on either face, r²SCAN (in some cases r²SCAN+rVV10) had the right sign in 12 of 13 cases where it lowers a measured adhesion, and in 6 of 11 where it raises one (3 of 11 before we found values on oxides' faces unsound, and stopped counting them). With the guest kept on the wire's face those were 9 of 13 and 9 of 11. Most of the measurements are loose, and a bare face can be far more reactive than a real one."}, {"for": ["Mn in place of Si"], "about": "r²SCAN relaxations, from a learned potential's search, with the other methods as single points on those structures, scaled to their own lattices. They're at 0 K, with one guest in a small periodic cell. A guest is kept to its named sort of site, in the bulk too, though it may prefer another. In our tests on 6 cases at interfaces, twice the area moved the lowest segregation energy by 0.04 eV on average (8% of the mean size, and at most 0.11 eV), and the change in the work of separation by 0.07 eV on average (8% of the mean size, and at most 0.18 eV). Harder searches on other potentials found a form over 0.05 eV lower, in the bulk or at the interface, in none of 20 random cases, and on the faces in 4 of 20. None of those tests had a compound wire or SiO2. This sort missed its lab check, of the sign of a guest's effect on adhesion. With the guest in the lowest form that counted on either face, r²SCAN (in some cases r²SCAN+rVV10) had the right sign in 12 of 13 cases where it lowers a measured adhesion, and in 6 of 11 where it raises one (3 of 11 before we found values on oxides' faces unsound, and stopped counting them). With the guest kept on the wire's face those were 9 of 13 and 9 of 11. Most of the measurements are loose, and a bare face can be far more reactive than a real one."}], "members": [{"member": "B in place of Si", "note": "In r²SCAN, PBEsol and RPBE, on the faces, the cell without the guest is magnetic, and the guest can change its moments. The clean NiSi2 parts more easily within itself, so this isn't where the joint would break, and its own atoms may also gain by staying on the other face.", "r²SCAN": 0.61, "PBEsol": 0.54, "RPBE": 0.59}, {"member": "C in place of Si", "note": "In r²SCAN, PBEsol and RPBE, on the faces, the cell without the guest is magnetic, and the guest can change its moments. The clean NiSi2 parts more easily within itself, so this isn't where the joint would break, and its own atoms may also gain by staying on the other face.", "r²SCAN": 1.92, "PBEsol": 1.68, "RPBE": 1.62}, {"member": "Al in place of Si", "note": "In r²SCAN, PBEsol and RPBE, on the faces, the cell without the guest is magnetic, and the guest can change its moments. The clean NiSi2 parts more easily within itself, so this isn't where the joint would break, and its own atoms may also gain by staying on the other face.", "r²SCAN": -0.22, "PBEsol": -0.19, "RPBE": -0.16}, {"member": "S in place of Si", "note": "In r²SCAN, PBEsol and RPBE, on the faces, the cell without the guest is magnetic, and the guest can change its moments. The clean NiSi2 parts more easily within itself, so this isn't where the joint would break, and its own atoms may also gain by staying on the other face.", "r²SCAN": -0.58, "PBEsol": -0.3, "RPBE": -0.62}, {"member": "Cl in place of Si", "note": "In r²SCAN, PBEsol and RPBE, on the faces, the cell without the guest is magnetic, and the guest can change its moments. The clean NiSi2 parts more easily within itself, so this isn't where the joint would break, and its own atoms may also gain by staying on the other face.", "r²SCAN": -1.54, "PBEsol": -1.26, "RPBE": -1.52}, {"member": "Mn in place of Si", "r²SCAN": 0.37, "PBEsol": 0.52, "RPBE": 0.48}, {"member": "Ni in place of Si", "note": "In r²SCAN, PBEsol and RPBE, on the faces, the cell without the guest is magnetic, and the guest can change its moments. The clean NiSi2 parts more easily within itself, so this isn't where the joint would break, and its own atoms may also gain by staying on the other face.", "r²SCAN": 0.1, "PBEsol": -0.01, "RPBE": 0.02}, {"member": "Cu in place of Si", "note": "In r²SCAN, PBEsol and RPBE, on the faces, the cell without the guest is magnetic, and the guest can change its moments. The clean NiSi2 parts more easily within itself, so this isn't where the joint would break, and its own atoms may also gain by staying on the other face.", "r²SCAN": 0.11, "PBEsol": 0.02, "RPBE": 0.05}, {"member": "As in place of Si", "note": "In r²SCAN, PBEsol and RPBE, on the faces, the cell without the guest is magnetic, and the guest can change its moments. The clean NiSi2 parts more easily within itself, so this isn't where the joint would break, and its own atoms may also gain by staying on the other face.", "r²SCAN": -0.47, "PBEsol": -0.38, "RPBE": -0.43}, {"member": "Sb in place of Si", "note": "In r²SCAN, PBEsol and RPBE, on the faces, the cell without the guest is magnetic, and the guest can change its moments. The clean NiSi2 parts more easily within itself, so this isn't where the joint would break, and its own atoms may also gain by staying on the other face.", "r²SCAN": -1.52, "PBEsol": -1.28, "RPBE": -1.29}], "agreement": {"margin": 0.05, "PBEsol against r²SCAN": {"on_each_member's_sign": {"agree": 8, "disagree": 0, "too_close_to_tell": 2}, "on_each_pair's_order": {"agree": 41, "disagree": 1, "too_close_to_tell": 3}, "mean_difference": 0.056, "mean_absolute_difference_as_percent_of_the_mean_size": 21.2, "mean_absolute_difference_in_changes_between_members_as_percent_of_their_mean_size": 18.5}, "RPBE against r²SCAN": {"on_each_member's_sign": {"agree": 8, "disagree": 0, "too_close_to_tell": 2}, "on_each_pair's_order": {"agree": 43, "disagree": 0, "too_close_to_tell": 2}, "mean_difference": -0.004, "mean_absolute_difference_as_percent_of_the_mean_size": 12.9, "mean_absolute_difference_in_changes_between_members_as_percent_of_their_mean_size": 13.2}}}, {"quantity": "change in the ideal work of separation, in eV for each guest, when the interface is parted into two free faces, with the guest on the face of the other material", "methods_and_checks": ["r²SCAN relaxations, from a learned potential's search, with the other methods as single points on those structures, scaled to their own lattices. They're at 0 K, with one guest in a small periodic cell. A guest is kept to its named sort of site, in the bulk too, though it may prefer another. In our tests on 6 cases at interfaces, twice the area moved the lowest segregation energy by 0.04 eV on average (8% of the mean size, and at most 0.11 eV), and the change in the work of separation by 0.07 eV on average (8% of the mean size, and at most 0.18 eV). Harder searches on other potentials found a form over 0.05 eV lower, in the bulk or at the interface, in none of 20 random cases, and on the faces in 4 of 20. None of those tests had a compound wire or SiO2. This sort missed its lab check, of the sign of a guest's effect on adhesion. With the guest in the lowest form that counted on either face, r²SCAN (in some cases r²SCAN+rVV10) had the right sign in 12 of 13 cases where it lowers a measured adhesion, and in 6 of 11 where it raises one (3 of 11 before we found values on oxides' faces unsound, and stopped counting them). With the guest kept on the wire's face those were 9 of 13 and 9 of 11. Most of the measurements are loose, and a bare face can be far more reactive than a real one."], "members": [{"member": "B in place of Si", "note": "In r²SCAN, PBEsol and RPBE, on the faces, the cell without the guest is magnetic, and the guest can change its moments. The clean NiSi2 parts more easily within itself, so this isn't where the joint would break, and its own atoms may also gain by staying on the other face.", "r²SCAN": 0.85, "PBEsol": 0.88, "RPBE": 0.63}, {"member": "C in place of Si", "note": "In r²SCAN, PBEsol and RPBE, on the faces, the cell without the guest is magnetic, and the guest can change its moments. The clean NiSi2 parts more easily within itself, so this isn't where the joint would break, and its own atoms may also gain by staying on the other face.", "r²SCAN": -0.58, "PBEsol": -0.55, "RPBE": -0.86}, {"member": "S in place of Si", "note": "In r²SCAN, PBEsol and RPBE, on the faces, the cell without the guest is magnetic, and the guest can change its moments. The clean NiSi2 parts more easily within itself, so this isn't where the joint would break, and its own atoms may also gain by staying on the other face.", "r²SCAN": -2.91, "PBEsol": -2.53, "RPBE": -2.84}, {"member": "Cl in place of Si", "note": "In r²SCAN, PBEsol and RPBE, on the faces, the cell without the guest is magnetic, and the guest can change its moments. The clean NiSi2 parts more easily within itself, so this isn't where the joint would break, and its own atoms may also gain by staying on the other face.", "r²SCAN": -4.03, "PBEsol": -3.77, "RPBE": -3.93}, {"member": "As in place of Si", "note": "In r²SCAN, PBEsol and RPBE, on the faces, the cell without the guest is magnetic, and the guest can change its moments. The clean NiSi2 parts more easily within itself, so this isn't where the joint would break, and its own atoms may also gain by staying on the other face.", "r²SCAN": -1.6, "PBEsol": -1.39, "RPBE": -1.67}, {"member": "Sb in place of Si", "note": "In r²SCAN, PBEsol and RPBE, on the faces, the cell without the guest is magnetic, and the guest can change its moments. The clean NiSi2 parts more easily within itself, so this isn't where the joint would break, and its own atoms may also gain by staying on the other face.", "r²SCAN": -2.36, "PBEsol": -1.95, "RPBE": -2.23}], "agreement": {"margin": 0.05, "all methods": {"on_each_member's_sign": {"agree": 6, "disagree": 0}, "on_each_pair's_order": {"agree": 15, "disagree": 0}}, "PBEsol against r²SCAN": {"on_each_member's_sign": {"agree": 6, "disagree": 0}, "on_each_pair's_order": {"agree": 15, "disagree": 0}, "mean_difference": 0.22, "mean_absolute_difference_as_percent_of_the_mean_size": 10.7, "mean_absolute_difference_in_changes_between_members_as_percent_of_their_mean_size": 9.3}, "RPBE against r²SCAN": {"on_each_member's_sign": {"agree": 6, "disagree": 0}, "on_each_pair's_order": {"agree": 15, "disagree": 0}, "mean_difference": -0.045, "mean_absolute_difference_as_percent_of_the_mean_size": 7.1, "mean_absolute_difference_in_changes_between_members_as_percent_of_their_mean_size": 9.8}}}]}